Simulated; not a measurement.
{"formula": "Zr1.5Hf0.5Si", "space_group": "I4/mcm", "property": "random alloy", "of": {"alloy": "(Zr1-xHfx)2Si", "x": 0.25}, "method": {"name": "r²SCAN on a special quasirandom cell of 60 atoms, at 0 K and without the entropy of mixing", "program": "The DFT code, and icet 4.0 for the arrangement", "known_error": "We have no test on such alloys, and in our tests on eight alloys of two metals, the mixing energy missed the measured or fitted one by 17 meV per atom on average, and by 48 in Cu–Au."}, "notes": ["Neither end member was found to have moments, and the cell was calculated without spin.", "The formation energy is relative to hcp Hf, ω-Zr (lower in r²SCAN than its usual form) and diamond Si."], "values": {"mixing_energy_meV_per_atom": 2.3, "interaction_parameter_eV_per_shared_site": 0.019, "formation_energy_eV_per_atom": -0.815, "density_g_per_cm3": 7.34, "volume_Å3_per_atom": 19.18, "volume_above_vegards_law_percent": 0.0}, "structure": {"cell": {"a": 6.612, "c": 5.265}, "sites": [[{"Zr": 0.75, "Hf": 0.25}, "8h", 0.1574, 0.6574, 0], ["Si", "4a", 0, 0, 0.25]], "relaxed_in": "r²SCAN", "starting_structure": "one between the relaxed Zr2Si and Hf2Si, both begun in the structure of Zr2Si, which is a measured one from the Crystallography Open Database"}, "ground_state": {"method": "r²SCAN", "program": "dft", "energy_above_hull_meV_per_atom": 2}, "notes_on_the_results": {"notes": ["The mixing energy takes the end members on the cell's own k-points, and would be 2.1 meV per atom with them on their usual meshes. In our tests on small cells of metals, the k-points left errors of up to 4 meV per atom in the mixing energy.", "The structure is the supercell's average, in Zr2Si's symmetry, and the atoms lie up to 0.02 Å from its sites. A learned potential took the relaxation's first steps, and DFT finished it.", "Another structure of this formula, one from OQMD in space group Fmm2, lies 1 meV per atom above the crystal, which counts as a tie, and has nearly the same volume."]}, "run_times": {"this_property": ["r²SCAN single point, 6 runs (6 atoms): from 5 s (96 k-points, spin-polarised) to 32 s (1,000 k-points) on 4 vCPUs, summing to 1.8 min.", "r²SCAN relaxation (6 atoms, 7×7×7 k-mesh, 5 steps): 6 s on 4 vCPUs (AMD EPYC).", "r²SCAN relaxation (6 atoms, 768 k-points, 4 steps): 5 s on 16 vCPUs (AMD EPYC).", "r²SCAN single point with band energies (6 atoms, 360 k-points, bands at 216 k-points): 8 s on 4 vCPUs (Intel Xeon).", "The learned potential PET-MAD, first guess at the structure, which DFT may not use (6 atoms): 15 s on 4 vCPUs (AMD EPYC).", "r²SCAN single point, 6 runs (6 atoms): from 5 s (7×7×7 k-mesh, light settings) to 50 s (1,000 k-points) on 4 vCPUs (AMD EPYC), summing to 93 s.", "r²SCAN single point (60 atoms, 100 k-points): 3.5 min on 16 vCPUs (AMD EPYC).", "r²SCAN relaxation (6 atoms, 7×7×7 k-mesh, 5 steps): 12 s on 4 vCPUs (AMD EPYC).", "r²SCAN relaxation (60 atoms, 48 k-points, 6 steps): 3.8 min on 16 vCPUs (AMD EPYC).", "r²SCAN single point with band energies (6 atoms, 8×8×8 k-mesh, bands at 216 k-points): 18 s on 4 vCPUs (AMD EPYC).", "The learned potential PET-MAD, relaxations of the shaken end members, with the choice of their supercell, 2 runs: 32 s (60 atoms) and 41 s (96 atoms) on 4 vCPUs (AMD EPYC).", "HSE06 single point with band energies, 2 runs (6 atoms, bands at 6 k-points): 12 s (5×5×5 k-mesh) and 29 s (6×6×6 k-mesh) on 16 vCPUs (AMD EPYC).", "icet and the learned potential PET-MAD, search for a special quasirandom structure, and its relaxation to start DFT from (60 atoms): 31 s on 4 vCPUs (AMD EPYC).", "Together these used 2.6 vCPU-hours.", "Its runs, timed or not, include those on its pure end members."]}}